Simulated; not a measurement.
{"formula": "K3OI", "space_group": "Pm-3m", "property": "point defect", "of": {"defect": "O vacancy"}, "method": {"name": "DD-RSH-CAM supercell at one k-point, with the atoms held where r²SCAN+rVV10 left them after a search in PBEsol, and corrected for its size", "program": "VASP 6.6.1, with our DFT code for the band gap and the permittivities, and pydefect 0.10.1 for the correction", "known_error": "Seven anion vacancies' levels were 0.2 eV from measured ones on average."}, "notes": ["Charges from +2 to 0 were calculated, in a supercell of 50 atoms whose images lie 11.7 Å apart. There, at one mean-value k-point, away from Γ, VASP relaxed five defect structures with PBEsol, and then, with r²SCAN+rVV10, the best at each charge that the defect held. A relaxation stops, often at its first step in the second functional, once it is predicted to gain under 4 meV more in the first or 8 meV in the second, and that gain is counted. One that runs out of steps may have up to 50 meV left. The size correction (after Kumagai and Oba) uses a static permittivity of 7.8.", "VASP then ran DD-RSH-CAM on three of the defect's structures and on the perfect cell, with the atoms held. Those are the states that were stable in r²SCAN or might become so, and the hybrid hasn't tested any other charge. The valence-band top is the perfect cell's highest level, moved by r²SCAN's step from its k-point to the true top, and the gap of 4.2 eV is DD-RSH-CAM's by our DFT code. These values leave out spin–orbit coupling, which hardly changes the ground state's gap. DD-RSH-CAM's share of exact exchange falls from 100% at short range to 34% at long range, which is the inverse of the crystal's electronic permittivity, and is half way between at 0.4 Å.", "In our tests on nine oxides of Zn, Cd or main-group metals, DD-RSH-CAM's gap was always wider than the measured one, by 0.7 eV on average. So this gap may be too wide, and levels may lie nearer one edge or both than is given.", "The remaining notes are on the crystal's structure and ground state.", "The gap in r²SCAN+rVV10 is typically 20 to 30% too narrow, by our tests."], "caution": "Some of these results are doubtful; see the notes after them.", "structure": {"cell": {"a": 5.25}, "sites": [["K", "3c", 0, 0.5, 0.5], ["O", "1b", 0.5, 0.5, 0.5], ["I", "1a", 0, 0, 0]], "relaxed_in": "r²SCAN+rVV10", "starting_structure": "a measured one from the Crystallography Open Database"}, "values": {"host_band_gap_eV": 4.24, "stable_charges": [2, 1, 0], "further_charges_may_be_stable": true, "transition_levels": [{"charges": "+2/+1", "above_valence_band_eV": 1.7, "below_conduction_band_eV": 2.54}, {"charges": "+1/0", "above_valence_band_eV": 3.28, "below_conduction_band_eV": 0.96}]}, "ground_state": {"method": "r²SCAN+rVV10", "program": "our DFT code", "energy_above_hull_meV_per_atom": 0, "magnetic_order": "none"}, "notes_on_the_results": {"notes": ["As the Fermi level rises through the gap, the defect's charge goes from +2 to +1, then 0. (+2/+1) lies 1.70 eV above the valence-band top and 2.54 eV below the conduction-band bottom. (+1/0) lies 3.28 eV above the valence-band top and 0.96 eV below the conduction-band bottom. No negative state was found to be stable in the gap.", "Counting from the valence-band top, the study from r²SCAN+rVV10's energies, in HSE06's gap of 2.4 eV, has (+2/+1) at 0.60 eV; (+1/0) at 2.10 eV. That puts (+2/+1) 1.78 eV and (+1/0) 0.27 eV below HSE06's conduction-band bottom.", "At a charge of +2, its 6 nearest K (at first 2.62 Å away) move about 0.2 Å outwards. At a charge of +1, with one unpaired electron and 83% of the atoms' spin on six K, its 6 nearest K (at first 2.62 Å away) move about 0.15 Å outwards. At a charge of 0, its 6 nearest K (at first 2.62 Å away) move about 0.15 Å outwards.", "No run was made at a negative charge, since the search stops where PBEsol shows no level of the defect's own for more electrons, so such a state isn't ruled out.", "The remaining notes are on the crystal's structure and ground state.", "Learned potentials relaxed some other structures of this formula and put them higher, and DFT didn't calculate them, so one may still be lower."]}, "run_times": {"this_property": ["Our DFT code, r²SCAN DFPT permittivity and Born charges with their ground state (5 atoms, 5×5×5 k-mesh, further k-points of its own for the field's response): 18 s on 4 vCPUs (AMD EPYC).", "Our DFT code, RPA@r²SCAN dielectric matrix at one q-point with its ground state (5 atoms, 4 k-points, 1,299 empty bands, 150 eV screening cutoff): 8 s on 16 vCPUs (AMD EPYC).", "Our DFT code, DD-RSH-CAM single point (5 atoms, 54 k-points): 15 s on 16 vCPUs (AMD EPYC).", "Our DFT code, r²SCAN single point, 2 runs (5 atoms): 5 s (54 k-points) and 5 s (256 k-points) on 4 vCPUs (AMD EPYC).", "Our DFT code, r²SCAN single point with band energies, 2 runs (5 atoms, 54 k-points): 5 s (bands at 2 k-points) and 7 s (bands at 36 k-points) on 4 vCPUs (AMD EPYC).", "Our DFT code, HSE06 single point (5 atoms, 54 k-points): 9 s on 16 vCPUs (AMD EPYC).", "Our DFT code, r²SCAN single point with band energies (5 atoms, 128 k-points, bands at 4 k-points): 6 s on 4 vCPUs (AMD EPYC).", "Our DFT code, r²SCAN DFPT Γ-point phonons, permittivity and Born charges with their ground state (5 atoms, 5×5×5 k-mesh, further k-points of its own for the field's response): 32 s on 4 vCPUs (AMD EPYC).", "pydefect, finite-size charge corrections, 7 runs: 2 to 3 s each on 4 vCPUs (AMD EPYC), summing to 17 s.", "Its runs, timed or not, include those on the perfect crystal, and the semilocal search for the defect's structures."]}}